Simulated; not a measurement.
{"formula": "LuYO3", "space_group": "Pnma", "property": "infrared spectrum", "method": {"name": "r²SCAN, from the harmonic vibrations at Γ and the Born charges", "program": "dft", "known_error": "In our tests of r²SCAN on 200 measured infrared and Raman lines of 41 crystals, half of the frequencies were within 1.6% and nine in ten within 7%, soft ones worst, but no intensity was compared with a measurement."}, "notes": ["By symmetry, the optical modes are 7Ag + 5B1g + 7B2g + 5B3g, seen in Raman spectra alone; 9B1u + 7B2u + 9B3u, seen in infrared spectra alone; and 8Au, seen in neither.", "Only a few kinds of bond are examined in naming a mode's motion, so it may also stretch others.", "The lines are at their harmonic, transverse frequencies, and a negative one is imaginary. Stability away from Γ wasn't calculated. Intensities are areas, averaged over directions and for a mole of the formula as it's written. A relative one has the largest as 100, and is null where symmetry forbids the line. Brackets give the direction of the field that is absorbed. Only the main shares of the kinetic energy are given.", "The remaining notes are on the crystal's structure and ground state.", "The gap in r²SCAN is typically 20 to 30% too narrow, by our tests."], "caution": "Some of these results are doubtful; see the notes after them.", "values": {"infrared_active_lines": 25, "strongest_line_cm-1": null, "as_calculated_for_the_unstable_structure": {"strongest_line_cm-1": 353, "its_intensity_km_per_mol": 763, "total_intensity_km_per_mol": 4325, "highest_polar_longitudinal_frequency_cm-1": 657, "lines": [{"frequency_cm-1": -60, "symmetry": "B2u (∥ b)", "relative_intensity": 38, "raman_active": false, "kinetic_energy": "O 73%, Y 15%", "motion": "stretches Y–O"}, {"frequency_cm-1": 45, "symmetry": "Au", "relative_intensity": null, "raman_active": false, "kinetic_energy": "O 60%, Lu 31%"}, {"frequency_cm-1": 70, "symmetry": "B3u (∥ a)", "relative_intensity": 5, "raman_active": false, "kinetic_energy": "Lu 52%, Y 35%"}, {"frequency_cm-1": 89, "symmetry": "B3g", "relative_intensity": null, "raman_active": true, "kinetic_energy": "Y 67%, O 33%"}, {"frequency_cm-1": 98, "symmetry": "B1u (∥ c)", "relative_intensity": 6, "raman_active": false, "kinetic_energy": "Lu 53%, Y 40%"}, {"frequency_cm-1": 100, "symmetry": "Au", "relative_intensity": null, "raman_active": false, "kinetic_energy": "Lu 92%"}, {"frequency_cm-1": 105, "symmetry": "B1g", "relative_intensity": null, "raman_active": true, "kinetic_energy": "O 60%, Y 40%"}, {"frequency_cm-1": 111, "symmetry": "B2u (∥ b)", "relative_intensity": 3, "raman_active": false, "kinetic_energy": "Lu 80%"}, {"frequency_cm-1": 120, "symmetry": "Ag", "relative_intensity": null, "raman_active": true, "kinetic_energy": "Y 65%, O 35%", "motion": "stretches Y–O"}, {"frequency_cm-1": 138, "symmetry": "B1u (∥ c)", "relative_intensity": 8, "raman_active": false, "kinetic_energy": "Lu 84%"}, {"frequency_cm-1": 139, "symmetry": "Au", "relative_intensity": null, "raman_active": false, "kinetic_energy": "Lu 69%, O 31%"}, {"frequency_cm-1": 147, "symmetry": "B2g", "relative_intensity": null, "raman_active": true, "kinetic_energy": "Y 95%"}, {"frequency_cm-1": 148, "symmetry": "B2u (∥ b)", "relative_intensity": 12, "raman_active": false, "kinetic_energy": "Lu 82%"}, {"frequency_cm-1": 148, "symmetry": "B3u (∥ a)", "relative_intensity": 6, "raman_active": false, "kinetic_energy": "Lu 79%, O 16%"}, {"frequency_cm-1": 149, "symmetry": "Ag", "relative_intensity": null, "raman_active": true, "kinetic_energy": "Y 79%, O 21%"}, {"frequency_cm-1": 150, "symmetry": "Au", "relative_intensity": null, "raman_active": false, "kinetic_energy": "Y 70%, Lu 22%"}, {"frequency_cm-1": 157, "symmetry": "B1u (∥ c)", "relative_intensity": 25, "raman_active": false, "kinetic_energy": "Y 43%, Lu 36%, O 21%", "motion": "stretches Y–O"}, {"frequency_cm-1": 162, "symmetry": "B3u (∥ a)", "relative_intensity": 6, "raman_active": false, "kinetic_energy": "Y 54%, Lu 37%"}, {"frequency_cm-1": 183, "symmetry": "Au", "relative_intensity": null, "raman_active": false, "kinetic_energy": "Lu 78%, Y 15%"}, {"frequency_cm-1": 204, "symmetry": "B1g", "relative_intensity": null, "raman_active": true, "kinetic_energy": "O 53%, Y 47%", "motion": "stretches Y–O"}, {"frequency_cm-1": 204, "symmetry": "B2g", "relative_intensity": null, "raman_active": true, "kinetic_energy": "Y 92%"}, {"frequency_cm-1": 210, "symmetry": "B1u (∥ c)", "relative_intensity": 38, "raman_active": false, "kinetic_energy": "O 50%, Lu 35%"}, {"frequency_cm-1": 213, "symmetry": "B3u (∥ a)", "relative_intensity": 33, "raman_active": false, "kinetic_energy": "O 50%, Lu 41%"}, {"frequency_cm-1": 216, "symmetry": "B2u (∥ b)", "relative_intensity": 9, "raman_active": false, "kinetic_energy": "Lu 64%, Y 24%"}, {"frequency_cm-1": 261, "symmetry": "B3u (∥ a)", "relative_intensity": 53, "raman_active": false, "kinetic_energy": "O 73%, Y 23%", "motion": "stretches Y–O"}, {"frequency_cm-1": 266, "symmetry": "Ag", "relative_intensity": null, "raman_active": true, "kinetic_energy": "O 51%, Y 49%", "motion": "stretches Y–O"}, {"frequency_cm-1": 274, "symmetry": "B1u (∥ c)", "relative_intensity": 19, "raman_active": false, "kinetic_energy": "Y 60%, Lu 28%"}, {"frequency_cm-1": 287, "symmetry": "B3g", "relative_intensity": null, "raman_active": true, "kinetic_energy": "O 68%, Y 32%"}, {"frequency_cm-1": 289, "symmetry": "B3u (∥ a)", "relative_intensity": 0, "raman_active": false, "kinetic_energy": "Y 40%, O 38%, Lu 23%"}, {"frequency_cm-1": 301, "symmetry": "Ag", "relative_intensity": null, "raman_active": true, "kinetic_energy": "O 96%", "motion": "stretches Y–O"}, {"frequency_cm-1": 304, "symmetry": "B2g", "relative_intensity": null, "raman_active": true, "kinetic_energy": "O 90%", "motion": "stretches Y–O"}, {"frequency_cm-1": 340, "symmetry": "B1u (∥ c)", "relative_intensity": 13, "raman_active": false, "kinetic_energy": "O 97%"}, {"frequency_cm-1": 352, "symmetry": "B2g", "relative_intensity": null, "raman_active": true, "kinetic_energy": "O 98%"}, {"frequency_cm-1": 353, "symmetry": "B2u (∥ b)", "relative_intensity": 100, "raman_active": false, "kinetic_energy": "O 87%", "motion": "stretches Lu–O and Y–O"}, {"frequency_cm-1": 354, "symmetry": "Au", "relative_intensity": null, "raman_active": false, "kinetic_energy": "O 94%", "motion": "stretches Lu–O"}, {"frequency_cm-1": 388, "symmetry": "Au", "relative_intensity": null, "raman_active": false, "kinetic_energy": "O 97%", "motion": "stretches Lu–O"}, {"frequency_cm-1": 391, "symmetry": "B1g", "relative_intensity": null, "raman_active": true, "kinetic_energy": "O 94%", "motion": "stretches Lu–O and Y–O"}, {"frequency_cm-1": 396, "symmetry": "B3u (∥ a)", "relative_intensity": 52, "raman_active": false, "kinetic_energy": "O 95%", "motion": "stretches Y–O"}, {"frequency_cm-1": 400, "symmetry": "B1u (∥ c)", "relative_intensity": 76, "raman_active": false, "kinetic_energy": "O 92%", "motion": "stretches Y–O"}, {"frequency_cm-1": 427, "symmetry": "Ag", "relative_intensity": null, "raman_active": true, "kinetic_energy": "O 99%", "motion": "stretches Y–O"}, {"frequency_cm-1": 429, "symmetry": "B2u (∥ b)", "relative_intensity": 0, "raman_active": false, "kinetic_energy": "O 99%", "motion": "stretches Lu–O"}, {"frequency_cm-1": 434, "symmetry": "B3g", "relative_intensity": null, "raman_active": true, "kinetic_energy": "O 99%", "motion": "stretches Lu–O and Y–O"}, {"frequency_cm-1": 456, "symmetry": "B2g", "relative_intensity": null, "raman_active": true, "kinetic_energy": "O 98%", "motion": "stretches Y–O"}, {"frequency_cm-1": 460, "symmetry": "B2u (∥ b)", "relative_intensity": 0, "raman_active": false, "kinetic_energy": "O 97%", "motion": "stretches Lu–O"}, {"frequency_cm-1": 461, "symmetry": "B3g", "relative_intensity": null, "raman_active": true, "kinetic_energy": "O 100%", "motion": "stretches Lu–O"}, {"frequency_cm-1": 476, "symmetry": "Ag", "relative_intensity": null, "raman_active": true, "kinetic_energy": "O 99%", "motion": "stretches Y–O"}, {"frequency_cm-1": 483, "symmetry": "B3u (∥ a)", "relative_intensity": 32, "raman_active": false, "kinetic_energy": "O 98%", "motion": "stretches Lu–O"}, {"frequency_cm-1": 494, "symmetry": "B1u (∥ c)", "relative_intensity": 3, "raman_active": false, "kinetic_energy": "O 99%", "motion": "stretches Lu–O and Y–O"}, {"frequency_cm-1": 503, "symmetry": "Au", "relative_intensity": null, "raman_active": false, "kinetic_energy": "O 98%", "motion": "stretches Lu–O"}, {"frequency_cm-1": 518, "symmetry": "B3u (∥ a)", "relative_intensity": 18, "raman_active": false, "kinetic_energy": "O 94%", "motion": "stretches Y–O"}, {"frequency_cm-1": 523, "symmetry": "B1g", "relative_intensity": null, "raman_active": true, "kinetic_energy": "O 100%", "motion": "stretches Lu–O"}, {"frequency_cm-1": 538, "symmetry": "Ag", "relative_intensity": null, "raman_active": true, "kinetic_energy": "O 100%", "motion": "stretches Lu–O"}, {"frequency_cm-1": 540, "symmetry": "B2g", "relative_intensity": null, "raman_active": true, "kinetic_energy": "O 99%", "motion": "stretches Y–O"}, {"frequency_cm-1": 544, "symmetry": "B1u (∥ c)", "relative_intensity": 11, "raman_active": false, "kinetic_energy": "O 97%", "motion": "stretches Y–O and Lu–O"}, {"frequency_cm-1": 578, "symmetry": "B1g", "relative_intensity": null, "raman_active": true, "kinetic_energy": "O 92%", "motion": "stretches Lu–O"}, {"frequency_cm-1": 647, "symmetry": "B3g", "relative_intensity": null, "raman_active": true, "kinetic_energy": "O 100%", "motion": "stretches Lu–O"}, {"frequency_cm-1": 657, "symmetry": "B2g", "relative_intensity": null, "raman_active": true, "kinetic_energy": "O 100%", "motion": "stretches Lu–O"}]}}, "structure": {"cell": {"a": 5.854, "b": 8.254, "c": 5.576}, "sites": [["Lu", "4a", 0, 0, 0], ["Y", "4c", 0.0571, 0.25, 0.4789], ["O", "4c", 0.4251, 0.25, 0.6464], ["O", "8d", 0.1904, 0.578, 0.6867]], "relaxed_in": "r²SCAN", "starting_structure": "a calculated one from the Alexandria database"}, "ground_state": {"method": "r²SCAN", "program": "dft", "energy_above_hull_meV_per_atom": 74, "magnetic_order": "none"}, "notes_on_the_results": {"notes": ["No line or strength counts as a value, since the structure is unstable.", "The Born charges, as means over directions and each element's atoms, are 3.79 for Lu, 3.79 for Y and −2.53 for O. A line's dipole needn't follow from the mean Born charges, since their principal values run from −3.07 to −1.93 for O.", "An imaginary frequency means that in r²SCAN the crystal would distort along that vibration. Moving the atoms along the vibration at 60i cm⁻¹ would lower the space group to Pna2_1.", "The remaining notes are on the crystal's structure and ground state.", "Another structure of this formula, one built by analogy with a form of TmYO₃, in space group C2, lies 72 meV per atom below the crystal."]}, "run_times": {"this_property": ["r²SCAN DFPT Γ-point phonons, permittivity and Born charges with their ground state (20 atoms, 36 k-points, further k-points of its own for the field's response): 80 s on 16 vCPUs (Intel Xeon)."]}}